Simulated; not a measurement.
{"property": "core-level binding energies and their shifts (XPS)", "surface": "Si₀.₅Ge₀.₅(100), with OH on each dimer's Si and H on its Ge, on alternate sides of the row", "species": "What this step leaves on the surface.", "step": "First ligand exchange, on Si₀.₅Ge₀.₅(100), with OH on each dimer's Si and H on its Ge, on alternate sides of the row: Hf(NMe₂)₄ binds at O–H and loses NMe₂ as HNMe₂", "equation": "O–H* + Hf(NMe₂)₄ → O–Hf(NMe₂)₃* + HNMe₂", "notation": "A star marks what is bound to the surface. NMe₂ is dimethylamido.", "molecules": ["Hf(NMe₂)₄, tetrakis(dimethylamido)hafnium (TDMAH)", "HNMe₂, dimethylamine"], "structure_from": "r²SCAN+rVV10 in our DFT code relaxed it, after a search with a learned potential. In that functional the step's energy is -1.52 eV, where a negative one is downhill. That doesn't show that the step occurs, and the product may have lower forms.", "series": ["Core levels after a step on several surfaces: Hf(NMe₂)₄ binds at X–H and loses NMe₂ as HNMe₂, changing the surface", "Core levels after a step on Si₀.₅Ge₀.₅(100), with OH on each dimer's Si and H on its Ge, on alternate sides of the row: M(NMe₂)₄ binds at O–H and loses NMe₂ as HNMe₂, changing the central atom M", "Core levels after a step on Si₀.₅Ge₀.₅(100), with OH on each dimer's Si and H on its Ge, on alternate sides of the row: HfL₄ binds at O–H and loses L as HL, changing the ligand L"], "slab": "The slab was cut from the bulk crystal, with 7 atomic layers and an H-capped back. The lowest 2 layers and their H are held. The best arrangements from annealing with the learned potential PET-MAD-S were at most 0.01 eV lower in DFT. Here its cell has 28 Si, 28 Ge, 4 O, 41 H, Hf, 6 C and 3 N in all, on 1.22 nm², which makes 0.82 of the added species per nm². The alloy is one random arrangement, with each layer half Ge and every dimer Si–Ge, whereas Ge gathers at a real face.", "definition": "A binding energy is the energy that takes one electron out of that atom's core shell, with the other electrons relaxed and the nuclei held, as in the main line of an X-ray photoelectron spectrum (XPS). It counts from the clean face's vacuum level, with the substrate's own lines held where they are on the clean face, as spectra are aligned in practice. A measured spectrum counts from the sample's Fermi level, and so lies several eV lower, so it's the distances between the lines here, the substrate's included, that compare with one. A shift is this line less the other, so that a positive one is a higher binding energy. Its initial-state part is the change in the depth of the shell's Kohn–Sham level without a hole, and its final-state part is the rest, which is negative where the hole is better screened. Satellites, multiplets and vibrations are left out.", "method": "Plane-wave PAW DFT in VASP 6.6.1, in r²SCAN, HSE06 and PBEsol, all on that one structure, with a cutoff of 450 eV, real-space projectors, Gaussian smearing of 0.05 eV, a shifted 2×2 mesh, and the Coulomb kernel cut off across the vacuum. The PAW files are Si_GW, Ge_d, O, H, Hf_sv_GW, C and N_GW. Each energy is the difference of two self-consistent total energies, with and without the hole (ΔSCF). The hole is spherical and has no spin, and the rest of the core is frozen. The runs have no spin. The electron leaves the slab. Our own classical correction turns the thin slab, with a hole in every cell, into a thick solid with one hole. It treats the hole as a charge in a layered dielectric (after Komsa and Pasquarello, Phys. Rev. Lett. 110, 095505, 2013), whose permittivity is the slab's own answer to a field in r²SCAN. With a hole the bands' fillings are held, with few or no empty bands, so VASP's warnings of too few bands and of their order are expected. The energy is minimised until a step gains under 3 meV, or for at most 16 steps (twice, if those still gain over 30), in PBEsol from the ground state's orbitals, and then in each other functional from the last one's. That aims at the state which grows out of the ground state, though where the hole pulls an empty level down, electrons can drift into it. Ge's 3d shell is in the valence, so a hole in its 3p shell stands in for one in 3d. HSE06 took one point of that mesh, plus r²SCAN's change from there to the whole mesh. Charges are Bader's, from critic2, and count the hole's own. They're only a rough guide to a shift, since a hole makes its atom's basin swell, and the border between two atoms of one element moves easily. So a species' gain of Bader electrons overstates what the hole draws from the slab, most of all where its atom is bonded to the surface. A bond here is a distance within about 0.4 Å of the sum of two covalent radii.", "scale": "The calculation gives only differences, so each functional is made to match one measured line of each element, which no shift depends on: Hf 4f7/2 at 14.2 eV from the Fermi level in hafnium (as given by the X-Ray Data Booklet), with HSE06 made to match r²SCAN on HfCl4 gas instead; N 1s at 405.52 eV in NH3 gas (as given by Jana and Herbert, 2023); C 1s at 290.84 eV in CH4 gas (as given by Wang and Chong, 2025); O 1s at 539.9 eV in H2O gas (as given by Ozaki et al., 2016); Ge 3d5/2 at 36.85 eV in GeH4 gas (our estimate from the unresolved doublet's 36.9 eV in Perry and Jolly, 1973, on a later calibration); Si 2p3/2 at 107.1 eV in SiH4 gas (our estimate from the 107.3 eV that Ozaki et al., 2016 give for Si 2p, which we take for the doublet's centre). ", "known_errors": "Our lab check was on bare and ended faces of Si, Ge, diamond and SiC, small organic molecules on Si and Ge, and bare III–V faces. r²SCAN missed 31 measured shifts between two lines of one element in one sample by 0.12 eV on average, or 25% of their mean size (HSE06 by 0.12 eV and PBEsol by 0.14 eV), and by 0.6 at most, and had the right sign in 24 of the 25 of 0.2 eV or more. It missed 6 distances between lines of unlike elements by 0.17 eV on average, or 0.06% (HSE06 by 0.16 eV and PBEsol by 0.24 eV), and by 0.3 at most. In a change of those from one species or surface to another it missed by 0.23 eV, or 25% of the changes' mean size. That met our own marks. It had no case like this one, with such a species on this sort of substrate, so these values' errors may be larger. A transition metal's own line in a compound is less sure: r²SCAN missed 6 measured shifts of Ti, Cr, Fe and Co between gases by 0.45 eV on average, or 18% (HSE06 by 0.30 eV). The scale of Hf is set in a metallic crystal, and carries over to other materials less well. On such scales r²SCAN's binding energies of gases were off from measurements by -0.1 to +0.1 eV for Sn, -1.2 to -0.3 eV for Ti, -1.1 to -0.3 eV for Cr, +0.3 to +0.4 eV for Fe and +0.2 to +0.9 eV for Co (at most 0.3%), and no other element was tested. A distance between such a line and another element's has that error too, and shifts between like compounds should be surer. On the molecules by which we chose the PAW files, r²SCAN's shifts differed on average from those of all-electron PySCF, whose whole core relaxes, by 0.04 eV for Hf (2%; 3 molecules; 0.25 eV in the final-state part alone), 0.04 eV for N (1%; 8 molecules; 0.02 eV in the final-state part alone), 0.05 eV for C (1%; 10 molecules; 0.03 eV in the final-state part alone), 0.03 eV for O (2%; 8 molecules; 0.05 eV in the final-state part alone), 0.04 eV for Ge (1%; 5 molecules; 0.10 eV in the final-state part alone) and 0.18 eV for Si (7%; 6 molecules; 0.11 eV in the final-state part alone). In tests on a few insulators and semiconductors, a line moved by 0.03 eV on average and 0.16 at most with the holes twice as far apart, at the same coverage (21 holes, in PBEsol); by 0.03 eV on average and 0.10 at most with a thicker slab (9 holes, in PBEsol); by 0.01 eV on average and 0.08 at most with a finer k-mesh (15 holes, in PBEsol); by 0.03 eV on average and 0.13 at most with a cutoff of 600 eV and exact projectors (9 holes, in r²SCAN). Between our thin slabs of one compound, the distance of the substrate's own lines from each other varies by up to about 0.4 eV (0.7 in SrTiO₃). No shift of a surface species from a free molecule was checked against measurements, and such a one also has the error of the face's vacuum level. The lines are for this coverage, and include the field of the species in the other cells. In three PBEsol tests outside metals, a quarter of the coverage moved a line by 0.14 to 0.37 eV, or 14 to 27% of the species' change to the vacuum level. A line also depends on its structure: bonds 0.02 Å shorter moved one molecule's Hf 4f by 0.22 eV.", "substrate": {"about": "Its own lines are of a hole on one atom near the clean slab's middle, which is only 6 Å under its outermost atoms, moved by their initial-state shifts to the mean of that element's atoms there.", "binding_energy_eV": {"Si 2p3/2": {"r²SCAN": 103.64, "HSE06": 103.74, "PBEsol": 103.76}, "Ge 3d5/2": {"r²SCAN": 33.32, "HSE06": 33.42, "PBEsol": 33.37}}, "standard_deviation_of_those_atoms'_levels_in_r²SCAN_eV": {"Si": 0.15, "Ge": 0.1}, "electronic_permittivity_in_the_slab's_middle_in_r²SCAN": 12.3, "change_of_the_vacuum_level_from_the_clean_face's_in_r²SCAN_eV": -0.21}, "lines": [{"line": "Hf 4f7/2", "atom": "Hf1", "which_is": "Hf in C6H18HfN3, bonded to 3 N, and to O of the surface", "atoms_like_it_with_itself": 1, "bond_lengths_ang": {"N": [2.01, 2.02, 2.02], "surface O": [1.98]}, "height_over_the_clean_face's_outermost_heavy_atom_ang": 1.9, "binding_energy_eV": {"r²SCAN": 19.74, "HSE06": 19.73, "PBEsol": 19.43}, "shifts": [{"from": "free Hf(NMe2)4's Hf bonded to 4 N", "eV": {"r²SCAN": -0.45, "HSE06": -0.46, "PBEsol": -0.49}, "initial-state_part_in_r²SCAN_eV": 0.53, "final-state_part_in_r²SCAN_eV": -0.98}], "in_r²SCAN": {"bader_charge_without_and_with_the_hole_e": [2.37, 2.39], "species'_gain_of_bader_electrons_with_the_hole": 0.22, "correction_for_the_hole's_images_already_included_eV": 3.21}}, {"line": "N 1s", "atom": "N2", "which_is": "N in C6H18HfN3, bonded to 2 C and Hf", "atoms_like_it_with_itself": 3, "bond_lengths_ang": {"C": [1.44, 1.45], "Hf": [2.02]}, "height_over_the_clean_face's_outermost_heavy_atom_ang": 2.9, "binding_energy_eV": {"r²SCAN": 402.43, "HSE06": 402.46, "PBEsol": 402.57}, "shifts": [{"from": "free Hf(NMe2)4's N bonded to 2 C and Hf", "eV": {"r²SCAN": -0.53, "HSE06": -0.55, "PBEsol": -0.56}, "initial-state_part_in_r²SCAN_eV": 0.4, "final-state_part_in_r²SCAN_eV": -0.93}], "in_r²SCAN": {"bader_charge_without_and_with_the_hole_e": [-1.32, -1.2], "species'_gain_of_bader_electrons_with_the_hole": 0.11, "range_of_the_like_atoms'_initial-state_shifts_from_this_one_eV": [-0.03, 0.04], "correction_for_the_hole's_images_already_included_eV": 3.32}}, {"line": "C 1s", "atom": "C3", "which_is": "C in C6H18HfN3, bonded to 3 H and N", "atoms_like_it_with_itself": 6, "bond_lengths_ang": {"H": [1.09, 1.1, 1.1], "N": [1.44]}, "height_over_the_clean_face's_outermost_heavy_atom_ang": 3.6, "binding_energy_eV": {"r²SCAN": 290.34, "HSE06": 290.36, "PBEsol": 290.29}, "shifts": [{"from": "free Hf(NMe2)4's C bonded to 3 H and N (the mean of 8 such atoms, at 290.92 eV in r²SCAN, which lie from 290.85 to 290.98)", "eV": {"r²SCAN": -0.58, "HSE06": -0.58, "PBEsol": -0.6}, "initial-state_part_in_r²SCAN_eV": 0.27, "final-state_part_in_r²SCAN_eV": -0.85}], "in_r²SCAN": {"bader_charge_without_and_with_the_hole_e": [0.41, -0.75], "species'_gain_of_bader_electrons_with_the_hole": 0.09, "range_of_the_like_atoms'_initial-state_shifts_from_this_one_eV": [-0.07, 0.13], "correction_for_the_hole's_images_already_included_eV": 3.43}}, {"line": "O 1s", "atom": "O4", "which_is": "surface O bonded to Si, and to Hf of the species", "atoms_like_it_with_itself": 1, "bond_lengths_ang": {"Si": [1.62], "species Hf": [1.98]}, "height_over_the_clean_face's_outermost_heavy_atom_ang": 0.0, "binding_energy_eV": {"r²SCAN": 534.9, "HSE06": 534.85, "PBEsol": 534.95}, "in_r²SCAN": {"bader_charge_without_and_with_the_hole_e": [-1.5, -0.88], "correction_for_the_hole's_images_already_included_eV": 2.86}}], "agreement_of_the_functionals": {"shifts_whose_sign_they_agree_on": 3, "shifts_whose_sign_they_disagree_on": 0, "their_mean_span": "0.03 eV, or 5% of the shifts' mean size"}, "clean_face's_top_atoms'_binding_energies_in_r²SCAN_eV": ["O bonded to H and Si, 0.0 Å deep: 536.54"], "structure": {"about": "In Å, with z along the outward normal. The atoms with lines are numbered, and the rest of the species and the slab's nearest atoms follow.", "cell_ang": [[11.067, 0.0, 0.0], [0.0, 11.067, 0.0], [0.0, 0.0, 26.0]], "atoms": ["Hf1 0.00 0.00 0.00", "N2 -0.42 -1.73 0.96", "C3 0.38 -2.72 1.64", "O4 -0.46 -0.21 -1.91", "C -1.94 1.63 1.95", "N -1.00 1.52 0.86", "C -0.77 2.79 0.19", "H -2.92 1.99 1.60", "H -2.08 0.66 2.43", "H -1.59 2.34 2.72", "H -0.06 2.68 -0.64", "H -0.33 3.54 0.87", "H -1.69 3.21 -0.23", "C -1.80 -2.14 0.80", "H -2.37 -1.39 0.24", "H -2.30 -2.28 1.77", "H -1.88 -3.08 0.23", "H 1.42 -2.38 1.72", "H 0.01 -2.91 2.66", "H 0.38 -3.68 1.11", "C 2.72 -0.46 -0.80", "N 1.97 0.38 0.11", "C 2.79 1.39 0.74", "H 3.56 -0.97 -0.31", "H 2.09 -1.24 -1.24", "H 3.13 0.12 -1.65", "H 2.18 2.04 1.37", "H 3.58 0.94 1.36", "H 3.30 2.03 -0.01", "Si -0.77 0.18 -3.45", "H -5.77 0.39 -1.65", "H 2.44 2.68 -2.04", "H 2.62 7.62 -2.02", "H -2.94 2.27 -2.09", "H -3.07 -2.91 -2.03", "O -5.29 -0.41 -1.87", "O -0.17 5.22 -2.01", "H 0.42 5.85 -1.58", "Ge -2.50 1.92 -3.52", "Ge -1.62 -1.63 -4.77", "Ge 1.07 1.10 -4.67", "Si -5.14 -0.80 -3.47", "Ge 3.06 7.35 -3.48", "Ge 2.04 3.01 -3.50", "Si 0.28 4.75 -3.54"]}, "run_times": ["the ground state of a slab in VASP, in PBEsol and then r²SCAN, with its answer to a field (111 atoms): 1,279 s on 16 vCPUs (AMD EPYC).", "the ground state of a slab in VASP, in PBEsol and then r²SCAN and then HSE06 (111 atoms): 1,936 s on 16 vCPUs (AMD EPYC).", "a core hole of a slab in VASP, in PBEsol and then r²SCAN, 4 runs (111 atoms): 442 to 1,036 s each on 16 vCPUs (AMD EPYC, Intel Xeon).", "a core hole of a slab in VASP, in PBEsol and then r²SCAN and then HSE06, 4 runs (111 atoms): 1,285 to 1,595 s each on 16 vCPUs (AMD EPYC, Intel Xeon)."]}